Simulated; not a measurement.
{"formula": "Sc3O3Se", "space_group": "R-3", "property": "Bader charges", "method": {"name": "r²SCAN, with Bader's analysis of the density", "program": "our DFT code", "known_error": "In our tests on over 100 crystals, our DFT code's and VASP's mean charges of an element differed by 0.01 e in the median, and by about 0.3 e at most, in perchlorates, where our DFT code's match a calculation with all the electrons."}, "notes": ["A Bader charge is not an oxidation state: in a salt it's usually smaller, and in an alloy it also counts how the atoms share the space.", "Our own script averages the atoms' charges, and gives any maximum of the density on a bond between two like atoms of a non-metal or metalloid to those atoms."], "caution": "The crystal's structure or ground state is in some doubt; see the notes after the results.", "structure": {"cell": {"a": 6.119, "c": 19.304}, "sites": [["Sc", "18f", -0.0007, 0.3322, 0.2353], ["O", "18f", 0.0025, 0.3284, 0.1236], ["Se", "6c", 0, 0, 0.3331]], "relaxed_in": "r²SCAN", "starting_structure": "a calculated one from the Alexandria database"}, "values": {"mean_charges_e": {"Sc": 1.86, "O": -1.4, "Se": -1.36}, "mean_basin_volumes_Å3": {"Sc": 11.6, "O": 13.7, "Se": 28.7}}, "ground_state": {"method": "r²SCAN", "program": "our DFT code", "energy_above_hull_meV_per_atom": 103, "magnetic_order": "none"}, "notes_on_the_results": {"notes": ["The remaining notes are on the crystal's structure and ground state.", "In r²SCAN, a gap as narrow as this crystal's is often half the real one, or less."]}, "run_times": {"this_property": ["Our DFT code, r²SCAN single point with Bader charges (14 atoms, 200 k-points): 13 s on 4 vCPUs (Intel Xeon)."]}}